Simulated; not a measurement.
{"formula": "La3SbAsN", "space_group": "P2_1/m", "property": "effective masses", "method": {"name": "r²SCAN+rVV10 without spin–orbit coupling or phonons, as the bare bands' conductivity masses, averaged over each edge's carriers at 300 K", "program": "The DFT code and BoltzTraP2 26.3.1", "known_error": "Our tests don't cover masses that fail their checks, or that are from a gap under 0.1 eV."}, "caution": "Some of these results are doubtful; see the notes after them.", "values": {"electron_mass_mₑ": null, "hole_mass_mₑ": null}, "structure": {"cell": {"a": 9.137, "b": 4.368, "c": 9.599, "beta": 101.66}, "sites": [["La", "2e", 0.0781, 0.25, 0.3401], ["La", "2e", 0.3393, 0.25, 0.9833], ["La", "2e", 0.6041, 0.25, 0.3369], ["Sb", "2e", 0.6834, 0.25, 0.7225], ["As", "2e", 0.153, 0.25, 0.6534], ["N", "2e", 0.5862, 0.25, 0.1014]], "relaxed_in": "r²SCAN+rVV10", "starting_structure": "a calculated one from the Alexandria database"}, "ground_state": {"method": "r²SCAN+rVV10", "program": "dft", "energy_above_hull_meV_per_atom": 114, "magnetic_order": "none"}, "notes_on_the_results": {"notes": ["Carrier masses, by BoltzTraP2 on the DFT code's bands in r²SCAN+rVV10 without spin–orbit coupling, whose gap is 0.09 eV. They are averaged over the carriers in all of a band edge's valleys at 300 K, with one relaxation time. Below, k is in the reciprocal axes of the conventional cell. The figures in these notes are only a guide, and aren't given as values.", "Electrons, whose edge lies at the zone-boundary point k = (0, 0, 0.5): 0.067 mₑ along b, 0.23 along a and 11.5 normal to the ab plane, with a harmonic mean of 0.15. Their density-of-states mass, with all bands and valleys, is 0.47 mₑ. At the edge's own wavevector, the next band lies 0.74 eV higher. Among the states within 0.1 eV of the edge, that vertical distance falls to about 0.24 eV.", "Holes, whose edge lies at Γ: 0.11 mₑ along b, 0.43 along a and 9.18 normal to the ab plane, with a harmonic mean of 0.25. Their density-of-states mass, with all bands and valleys, is 0.74 mₑ. At the edge's own wavevector, the next band lies 0.05 eV lower. Among the states within 0.1 eV of the edge, that vertical distance falls to about 0.04 eV.", "With a gap under 0.1 eV the masses are unsure, since a slight error in the levels could close it, or change a light mass greatly.", "The remaining notes are on the crystal's structure and ground state.", "In r²SCAN+rVV10, a gap as narrow as this crystal's is often half the real one, or less."]}, "run_times": {"this_property": ["r²SCAN+rVV10 single point with band energies, 7 runs (12 atoms, 140 k-points): from 11 s (bands at 1 k-point) to 34 s (bands at 320 k-points) on 16 vCPUs (AMD EPYC), summing to 2.6 min.", "BoltzTraP2, band interpolation and Boltzmann transport (12 atoms, 5 bands, 693 irreducible k-points): 24 s on 4 vCPUs (AMD EPYC).", "Together these used 44 vCPU-minutes."]}}